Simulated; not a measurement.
{"formula": "V5W2Cr2", "space_group": "P-1", "property": "Bader charges", "method": {"name": "r²SCAN, with Bader's analysis of the density", "program": "our DFT code", "known_error": "In our tests on over 100 crystals, our DFT code's and VASP's mean charges of an element differed by 0.01 e in the median, and by about 0.3 e at most, in perchlorates, where our DFT code's match a calculation with all the electrons."}, "notes": ["Sites are numbered by element in the order of the structure's list, and are given only where an element's atoms differ by 0.05 e or more.", "A Bader charge is not an oxidation state: in a salt it's usually smaller, and in an alloy it also counts how the atoms share the space.", "Our own script averages the atoms' charges, and gives any maximum of the density on a bond between two like atoms of a non-metal or metalloid to those atoms.", "Electrons between the atoms, as in an electride, count as an atom's unless the density has a maximum there.", "The values leave out spin–orbit coupling.", "The remaining notes are on the crystal's structure and ground state.", "r²SCAN puts the magnetic metals Cr, Fe and Co too low in energy beside many of their compounds, so one that has been made can seem unstable, most of all where that element is among its competing phases.", "r²SCAN can give a metal moments that are too large, or that the real one lacks, and can choose the wrong order."], "structure": {"cell": {"a": 2.639, "b": 6.548, "c": 7.316, "alpha": 100.55, "beta": 89.84, "gamma": 97.43}, "sites": [["V", "1a", 0, 0, 0], ["V", "2i", 0.1087, 0.3342, 0.5506], ["V", "2i", 0.4448, 0.3295, 0.227], ["W", "2i", 0.224, 0.6717, 0.1158], ["Cr", "2i", 0.3356, 0.9959, 0.6594]], "relaxed_in": "r²SCAN", "starting_structure": "a calculated one from the Alexandria database"}, "values": {"mean_charges_e": {"V": 0.38, "W": -0.76, "Cr": -0.18}, "charges_of_unlike_sites_e": {"V1": 0.48, "V2": 0.31, "V3": 0.4}, "mean_basin_volumes_Å3": {"V": 11.9, "W": 18.3, "Cr": 13.6}}, "ground_state": {"method": "r²SCAN", "program": "our DFT code", "energy_above_hull_meV_per_atom": 57, "magnetic_order": "antiferromagnetic"}, "run_times": {"this_property": ["Our DFT code, r²SCAN single point with Bader charges (18 atoms, 392 k-points, spin-polarised): 2.8 min on 16 vCPUs (AMD EPYC)."]}}